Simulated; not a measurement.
{"material": "amorphous As₁₄Te₇₄Se₁₂", "nominal_atomic_percent": {"As": 14.0, "Se": 12.0, "Te": 74.0}, "how_its_cells_were_made": "A learned potential (a NEP) cooled 6 melts of about 100 atoms (starting temperature 1200 K) at 0.7 K/ps, under 0.3 GPa, and another, PET-MAD, annealed them. VASP, in r²SCAN+rVV10 without spin, then relaxed each glass's atoms and volume at 0 K. The melts were cooled under a load, which was chosen to bring six trial glasses near their measured densities. So fast a quench leaves more disorder than a real glass has, and the composition may really crystallise or unmix.", "cell": "Number 3 of 6. One cell's values scatter about the glass's.", "atoms_in_the_cell": {"As": 14, "Se": 12, "Te": 74}, "structure": {"method": "A learned potential's quench, last relaxed in r²SCAN+rVV10 by our DFT code.", "cubic_cell_side_angstrom": 15.154, "positions_angstrom": {"As": [[11.13, 5.74, 11.66], [8.97, 0.52, 12.91], [4.52, 12.06, 2.21], [12.44, 1.61, 12.91], [10.39, 10.75, 0.61], [9.1, 13.19, 13.26], [9.53, 10.23, 4.33], [2.77, 8.76, 12.75], [12.77, 13.26, 12.28], [14.05, 7.71, 1.7], [12.35, 11.01, 2.11], [4.79, 6.3, 3.96], [3.63, 2.71, 11.03], [1.19, 1.05, 7.77]], "Se": [[6.34, 5.73, 10.23], [10.73, 0.95, 11.31], [7.1, 13.17, 14.6], [2.63, 2.06, 6.22], [8.64, 11.09, 2.24], [10.74, 13.05, 15.06], [12.65, 9.77, 9.98], [0.57, 7.07, 0.14], [13.77, 9.83, 0.57], [5.64, 6.2, 6.23], [10.77, 12.18, 5.03], [4.69, 10.84, 0.17]], "Te": [[5.15, 14.21, 12.39], [3.73, 5.95, 0.19], [7.16, 3.05, 6.09], [7.15, 2.34, 10.0], [2.2, 5.93, 12.46], [4.75, 10.4, 4.3], [2.57, 9.02, 0.26], [6.91, 11.66, 5.49], [9.64, 3.0, 3.37], [11.37, 5.26, 3.95], [12.41, 5.89, 0.56], [6.95, 8.68, 0.43], [9.47, 2.28, 7.42], [0.27, 9.59, 12.52], [3.25, 11.1, 9.56], [2.49, 13.11, 6.63], [5.85, 14.08, 6.54], [4.59, 3.65, 3.84], [14.67, 12.78, 14.16], [1.02, 9.36, 6.59], [1.25, 14.27, 12.27], [14.4, 3.37, 0.26], [3.14, 14.75, 14.34], [14.88, 2.72, 4.18], [3.41, 15.14, 10.37], [11.98, 6.64, 7.93], [4.17, 7.16, 9.61], [2.12, 14.42, 4.19], [9.6, 12.59, 8.85], [14.93, 3.19, 8.58], [13.07, 4.02, 12.08], [8.93, 4.52, 12.41], [0.74, 1.08, 1.11], [14.29, 6.73, 6.34], [9.87, 15.06, 6.04], [5.79, 6.99, 13.77], [13.29, 4.04, 6.1], [11.23, 7.43, 13.68], [8.23, 0.05, 3.09], [14.14, 13.4, 10.03], [11.99, 10.7, 12.23], [12.66, 0.49, 8.79], [7.66, 6.35, 3.7], [2.02, 6.31, 4.83], [8.95, 6.89, 1.29], [1.78, 2.99, 12.83], [14.17, 15.15, 6.53], [0.69, 6.52, 10.12], [0.47, 4.79, 2.43], [6.3, 3.42, 1.66], [7.69, 14.81, 10.34], [11.41, 11.08, 7.34], [9.95, 6.69, 5.89], [9.39, 4.02, 15.06], [8.4, 6.63, 9.1], [4.97, 8.44, 7.35], [11.72, 8.94, 3.62], [1.88, 12.28, 2.42], [1.53, 8.88, 3.87], [3.94, 3.11, 15.06], [0.24, 10.49, 9.88], [9.57, 8.54, 10.85], [7.31, 10.99, 8.93], [5.75, 2.73, 12.58], [15.08, 11.94, 6.6], [7.18, 9.92, 11.52], [4.09, 11.19, 12.14], [10.74, 1.44, 14.93], [6.86, 0.47, 0.65], [5.53, 15.06, 3.99], [13.8, 14.47, 1.07], [11.59, 1.18, 4.22], [2.09, 4.8, 8.45], [5.12, 2.1, 7.87]]}}, "density": {"method": "The volume that VASP's r²SCAN+rVV10 gave after the learned potential's quench.", "known_error": "It was about 4% under the measured density in 32 chalcogenide glasses and films.", "g_per_cm3": 5.46}, "thermal_conductivity": {"method": "Calculated by the harmonic theory of Allen and Feldman, in r²SCAN+rVV10 without spin, by our plane-wave PAW DFT code. That relaxed the cell's atoms again at its volume, to 0.003 eV/Å, and found its force constants by perturbation theory, at 300 eV and Γ. They were interpolated to 4×4×4 wavevectors. The long-ranged forces of the Born charges are left out in this cell, and the levels there are smeared by 0.05 eV. A mode's diffusivity sums its couplings to the others by the heat flux, and we gave that sum's delta function a Gaussian's standard deviation of 0.27 meV, which is four spacings of the lower half of the modes. The modes have Bose–Einstein statistics, and the structure is frozen at every temperature. Anharmonicity, the long free paths of sound waves, any electrons' heat and a film's interfaces are left out.", "known_error": "It usually reads low, and it failed its check on changes. For about 35 chalcogenide glasses and films at room temperature, it gave a median of about 0.75 of the measured value, and 0.6 to 1.15 for eight in ten. Most bulk selenides read about 0.7, as did Ge₂Sb₂Te₅, the best-measured film, while one laboratory's films and two Te-rich glasses mostly read high. It followed the changes among bulk Ge–Ga–Se glasses, but among like tellurides it did worse than assuming none. Other temperatures are unchecked, and many such glasses soften or crystallise below 600 K.", "cautions": ["Some of these results are doubtful; see the notes after them."], "at_300_k_w_per_m_k": 0.142, "along_x_y_and_z_at_300_k_w_per_m_k": [0.168, 0.143, 0.116], "by_temperature_w_per_m_k": {"100 K": 0.134, "150 K": 0.139, "200 K": 0.141, "250 K": 0.142, "300 K": 0.142, "400 K": 0.143, "500 K": 0.143, "600 K": 0.143}, "notes_on_the_results": {"cautions": ["In this cell, some interpolated modes away from Γ are imaginary, and are left out.", "Its response to a field was very uneven, or off by over 10% by the program's estimate, so it was run again without the field."]}}, "run_times": ["r²SCAN+rVV10 relaxation, perturbation theory with a field and Allen–Feldman sums in our DFT code (100 atoms): 3,753 s on 16 vCPUs (AMD EPYC).", "r²SCAN+rVV10 relaxation, perturbation theory and Allen–Feldman sums in our DFT code (100 atoms): 3,130 s on 16 vCPUs (AMD EPYC)."]}